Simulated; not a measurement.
{"formula": "LaYO2I2", "space_group": "P4mm", "property": "spin–orbit splittings at the band edges", "method": {"name": "r²SCAN with spin–orbit coupling", "program": "dft", "known_error": "In our tests on 11 semiconductors with no atom heavier than tellurium, r²SCAN's split-off energies were typically 5% under the measured ones (in Carrier and Wei, arXiv:cond-mat/0403409), while its gaps are usually too narrow, and its spin splittings have had only one test against measurement (Sakano et al., arXiv:1205.3005)."}, "notes": ["The bands, and so the gap, were made self-consistent with spin–orbit coupling, with no atom moved.", "The remaining notes are on the crystal's structure and ground state.", "The gap in r²SCAN+rVV10 is typically 20 to 30% too narrow, by our tests.", "With spin–orbit coupling a gap in r²SCAN+rVV10 is usually too narrow, so it needn't be nearer the real one than the gap without."], "structure": {"cell": {"a": 4.031, "c": 9.222}, "sites": [["La", "1a", 0, 0, 0], ["Y", "1b", 0.5, 0.5, 0.2473], ["O", "2c", 0.5, 0, 0.1345], ["I", "1a", 0, 0, 0.451], ["I", "1b", 0.5, 0.5, 0.7926]], "relaxed_in": "r²SCAN+rVV10", "starting_structure": "a calculated one from the Open Quantum Materials Database"}, "values": {"r²SCAN_gap_without_the_coupling_eV": 3.76, "r²SCAN_gap_with_the_coupling_eV": 3.46, "valence_top_at": "Γ", "conduction_bottom_at": "Γ", "valence_spin_splitting_meV": 0, "valence_spin_splitting_coefficient_α_eV_Å": "under 0.05", "conduction_spin_splitting_meV": 0, "conduction_spin_splitting_coefficient_α_eV_Å": "under 0.05"}, "ground_state": {"method": "r²SCAN+rVV10", "program": "dft", "energy_above_hull_meV_per_atom": 21, "magnetic_order": "none"}, "notes_on_the_results": {"notes": ["Without the coupling, neither edge is a threefold level that lies clear of the other bands, so no split-off energy is given.", "Spins at the valence edge: the band's two branches lie within 1 meV of each other. Near Γ they have no splitting that is linear in k, or one with a coefficient under 0.05 eV Å.", "Spins at the conduction edge: the band's two branches lie within 1 meV of each other. Near Γ they have no splitting that is linear in k, or one with a coefficient under 0.05 eV Å. The fit gives about 0.042, which is too small to be resolved here."]}, "run_times": {"this_property": ["r²SCAN single point, 2 runs (6 atoms): 8 s (64 k-points) and 15 s (256 k-points) on 4 vCPUs (Intel Xeon).", "r²SCAN single point with band energies, 2 runs (6 atoms, 64 k-points): 9 s (bands at 21 k-points) and 15 s (bands at 63 k-points) on 4 vCPUs (Intel Xeon).", "r²SCAN+SOC single point with band energies (6 atoms, 64 k-points, with a search for the band edges over many further k-points): 24 s on 16 vCPUs (Intel Xeon).", "Together these used 9.5 vCPU-minutes."]}}